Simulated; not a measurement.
{"formula": "WO3", "space_group": "P2_1/c", "property": "point defect", "of": {"defect": "Si on O's site", "site": ["O", "4e", 0.2482, 0.1849, 0.4941]}, "method": {"name": "HSE06 supercell at one k-point, with the atoms relaxed from where r²SCAN left them after a search in PBEsol, and corrected for its size", "program": "VASP 6.6.1, with our DFT code for the band gap and the permittivities, and pydefect 0.10.1 for the correction", "known_error": "This sort of defect wasn't checked systematically, but donors' levels deeper than 0.1 eV were 0.3 eV from measured ones on average, and anion vacancies' 0.5 eV; those tests had no relaxation in the hybrid. This method failed a later check on impurities of many sorts, though it would have passed without the cases in Ge. It missed 11 of 52 measured levels, and we allowed at most a fifth. With each missed one put at a band edge, it was off by 17% of the gap on average, and a guess of mid-gap by 24%. That leaves out 54 more, which it hadn't settled or hadn't been run for. Of the 33 in hosts other than Ge it missed 2, and was off by 9%, against that guess's 24%."}, "notes": ["The remaining notes are on the crystal's structure and ground state.", "The gap in r²SCAN is typically 20 to 30% too narrow, by our tests."], "caution": "Some of these results are doubtful; see the notes after them.", "values": {"stable_charges": null, "transition_levels": null}, "structure": {"cell": {"a": 5.285, "b": 5.193, "c": 7.742, "beta": 91.37}, "sites": [["W", "4e", 0.2458, 0.2351, 0.2139], ["O", "4e", 0.0395, 0.5372, 0.2827], ["O", "4e", 0.2482, 0.1849, 0.4941], ["O", "4e", 0.4687, 0.5315, 0.7173]], "relaxed_in": "r²SCAN", "starting_structure": "a calculated one from the Materials Project"}, "ground_state": {"method": "r²SCAN", "program": "our DFT code", "energy_above_hull_meV_per_atom": 0, "magnetic_order": "none"}, "notes_on_the_results": {"notes": ["Charges from +4 to −2 were calculated, in a supercell of 64 atoms whose images lie 10.4 Å apart. There, at one mean-value k-point, away from Γ, VASP relaxed 124 defect structures with PBEsol, and then, with r²SCAN, the best at each charge that the defect held. A relaxation stops, often at its first step in the second functional, once it is predicted to gain under 4 meV more in the first or 8 meV in the second, and that gain is counted. One that runs out of steps may have up to 50 meV left. The size correction (after Kumagai and Oba) uses a static permittivity of 10 to 60 by axis. Each of three sites of O had its own search through the charges. The numbers here are for the site O2, on which the defect costs least in PBEsol at a charge of −2.", "The defect's levels aren't settled, since at a charge of +4, +2 and 0 the whole cell rearranged. Started from the same rearrangement, the perfect supercell gains nothing that matters in PBEsol, so the rearrangement is the defect's own, and reaches too far for this cell. The study goes on without counting those runs of the defect, so none of the numbers below is settled. That leaves no calculated state at a charge of 0, though one there may be stable. It may lie far lower, so any formation energy below may be far too high, and any charge beyond those that were calculated is a guess.", "VASP then relaxed the perfect cell and four of the defect's structures in HSE06, on the same lattice. The perfect cell's atoms moved by up to 0.06 Å, which gained 0.16 eV, and the defect's structures were given the same moves beforehand. The valence-band top is the perfect cell's highest level, moved by r²SCAN's step from its k-point to the true top. The gap of 3.08 eV is HSE06's by our DFT code on r²SCAN's structure, less the 0.01 eV by which relaxing narrowed it at the cell's k-point. These values leave out spin–orbit coupling, which narrows the ground state's gap by 0.02 eV.", "As the Fermi level rises through the gap, the defect's charge goes from +4 to +3, then +2, then +1, then 0. (+4/+3) lies 2.52 eV above the valence-band top and 0.55 eV below the conduction-band bottom. (+3/+2) isn't settled: at a charge of +2, a state that holds its electron may be missing. (+2/+1) isn't settled: at a charge of +2, a state that holds its electron may be missing. (+1/0) isn't settled: at a charge of +1, a further electron may well be held like the one before it, but this method can't show by how much. It isn't known whether the defect can turn negative.", "Counting from the valence-band top, the study from r²SCAN's energies, in HSE06's gap of 3.09 eV on r²SCAN's structure, has (+4/+3) not settled; (+3/+2) not settled; (+2/+1) not settled; (+1/0) not settled.", "At a charge of +3, with one unpaired electron and 82% of the atoms' spin on seven W, it has 3 O at 1.62 to 1.70 Å, where O had 1 W at 1.74 Å (of which 1 W is now 2.50 Å away), and lies 1.4 Å off the site. At a charge of +4, it has 3 O at 1.62 to 1.71 Å, where O had 1 W at 1.74 Å (of which 1 W is now 2.52 Å away), and lies 1.5 Å off the site.", "The defect's own relaxation in HSE06 gained 0.09 eV at +4, 0.27 eV at +3 and 0.05 eV at +2.", "At a charge of +3 the defect can capture a hole from the valence-band top, which frees 2.52 eV. Its luminescence isn't settled, since its levels aren't, so these numbers are only for information. The atoms then move, by 3.0 amu^½ Å in mass-weighted distance, and give 0.43 eV to phonons, so the emission peaks at 2.10 eV. Of that relaxation, 0.27 eV is the correction for the cell's size, mostly for the ions' polarisation beyond it. The motion and its forces are only those within the cell. By the forces that set off that motion, the phonons' mean energy is 55 meV, and so the Huang–Rhys factor is 7.8. That makes the band 0.36 eV wide at half its height in the cold, and 0.41 eV at 300 K. The two states' parabolas cross 2.6 eV up, which is the classical barrier to capture without light. Any error in HSE06's gap passes into these energies.", "At a charge of +4, +2 and 0 at least one starting structure didn't settle, or rearranged the whole cell, and is left out.", "The levels on the other sites are only for information, and are from r²SCAN's energies, counted from HSE06's valence-band top. On O3 it costs 0.25 eV less in mid-gap, and has (+4/+3) not settled; (+3/+2) not settled; (+2/+1) not settled; (+1/0) not settled. On O1 it costs 0.22 eV less in mid-gap, and has (+4/+3) not settled; (+3/+2) not settled; (+2/+1) not settled; (+1/0) not settled. So a lower state on another site may have been missed.", "These further numbers aren't settled. Another state at a charge of +4 isn't counted, since the whole cell rearranged before the hybrid's own relaxation. If it is counted, then by HSE06's own states, at +4, +3 and +2, (+3/+2) lies 1.70 eV inside the conduction band, and the charge is +4 throughout the gap.", "No charge more positive than +4 was calculated, though it may reach one, so a level may be missing. Only the nearest neighbours are listed, so longer bonds may be left out. An element's sites are numbered in the order in which the structure lists them.", "No functional gave this defect settled charges or levels, so there are none to compare."]}, "run_times": {"this_property": ["Our DFT code, r²SCAN single point (16 atoms, 48 k-points): 5 s on 4 vCPUs (AMD EPYC).", "Our DFT code, HSE06 single point with band energies (16 atoms, 48 k-points, bands at 4 k-points): 72 s on 16 vCPUs (Intel Xeon).", "Our DFT code, r²SCAN single point with band energies (16 atoms, 96 k-points, bands at 4 k-points): 7 s on 4 vCPUs (AMD EPYC).", "Our DFT code, r²SCAN DFPT Γ-point phonons, permittivity and Born charges with their ground state (16 atoms, 72 k-points, further k-points of its own for the field's response): 84 s on 16 vCPUs (Intel Xeon).", "pydefect, finite-size charge corrections, 110 runs: 1 to 3 s each on 4 vCPUs, summing to 3.9 min.", "Its runs, timed or not, include those on the perfect crystal, and the semilocal search for the defect's structures."]}}